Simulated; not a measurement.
{"formula": "PbCrO4", "space_group": "Pnma", "property": "effective masses", "method": {"name": "r²SCAN without spin–orbit coupling or phonons, as the bare bands' conductivity masses, averaged over each edge's carriers at 300 K", "program": "The DFT code and BoltzTraP2 26.3.1", "known_error": "In our tests against HSE06 with spin–orbit coupling, r²SCAN's mean masses were 8% off for the electrons of 12 semiconductors and 13% off for the holes of nine, which were mostly too light."}, "notes": ["A carrier's mass is the harmonic mean over directions.", "The distance to the next band is the least at one k-point, among the states within 0.1 eV of the edge.", "Spin–orbit coupling on its heavy atoms can change the masses markedly.", "Coordinates of k are in the reciprocal axes of the conventional cell.", "The remaining notes are on the crystal's structure and ground state.", "A real form can lie above another if it is made at high pressure or temperature. DFT can also misrank two forms, as r²SCAN puts rutile above anatase, and hcp Co above bcc.", "The gap in r²SCAN is typically 20 to 30% too narrow, by our tests."], "values": {"electron_mass_mₑ": 1.2, "electron_masses_by_direction_mₑ": {"along b": 0.69, "along c": 1.9, "along a": 2.0}, "electron_density_of_states_mass_mₑ": 1.3, "effective_density_of_conduction_states_at_300_K_per_cm3": 3.8e+19, "conduction_bottom_at": "Γ", "distance_to_the_next_conduction_band_eV": 0.14, "hole_mass_mₑ": 2.4, "hole_masses_by_direction_mₑ": {"along a": 0.96, "along b": 8.3, "along c": 9.8}, "hole_density_of_states_mass_mₑ": 6.8, "effective_density_of_valence_states_at_300_K_per_cm3": 4.5e+20, "valence_top_at": "near k = (0, 0, 0.31)", "distance_to_the_next_valence_band_eV": 0.0}, "structure": {"cell": {"a": 8.337, "b": 5.706, "c": 7.412}, "sites": [["Pb", "4c", 0.2049, 0.25, 0.1951], ["Cr", "4c", 0.056, 0.25, 0.6766], ["O", "4c", 0.2003, 0.25, 0.5272], ["O", "4c", 0.3815, 0.25, 0.9207], ["O", "8d", 0.0721, 0.0089, 0.7997]], "relaxed_in": "r²SCAN", "starting_structure": "a calculated one from the Materials Project"}, "ground_state": {"method": "r²SCAN", "program": "dft", "energy_above_hull_meV_per_atom": 21, "magnetic_order": "none"}, "notes_on_the_results": {"notes": ["The valence band comes within 0.02 eV of its top at Γ too.", "The remaining notes are on the crystal's structure and ground state.", "The crystal lies 21 meV per atom above another structure of this formula, a measured one (COD 9015975) in space group P2_1/c."]}, "run_times": {"this_property": ["r²SCAN single point with band energies, 5 runs (24 atoms, 24 k-points): from 9 s (bands at 36 k-points) to 26 s (bands at 320 k-points) on 16 vCPUs (AMD EPYC), summing to 91 s.", "r²SCAN single point with band energies, 2 runs (24 atoms, 24 k-points): 11 s (bands at 1 k-point) and 12 s (bands at 14 k-points) on 4 vCPUs (AMD EPYC).", "BoltzTraP2, band interpolation and Boltzmann transport (24 atoms, 6 bands, 478 irreducible k-points): 13 s on 4 vCPUs (AMD EPYC).", "Together these used 27 vCPU-minutes."]}}